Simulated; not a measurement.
{"formula": "CsRb3K4I8", "space_group": "R-3m", "property": "electric field gradients and quadrupole couplings", "method": {"name": "r²SCAN+rVV10", "program": "dft", "known_error": "In our tests on 74 crystals, 83 quadrupole couplings of various elements lay typically 10% from the measured ones, and within 25% four times in five, though small ones can be far off."}, "notes": ["The gradients are for atoms at rest. Vzz is the tensor's principal value of largest size. A coupling is the size of eQVzz/h, for the isotope's tabulated quadrupole moment Q (Stone, IAEA, INDC(NDS)-0833, 2021). A site's number counts its element's sites in the structure's order.", "Spin–orbit coupling is left out, which can move the gradients at and beside I. In our tests it moved some heavy elements' by next to nothing, and Bi's in Bi₂Se₃ by over half.", "The remaining notes are on the crystal's structure and ground state.", "The gap of a halide in r²SCAN+rVV10 is typically 25 to 35% too narrow, by our tests.", "With spin–orbit coupling a gap in r²SCAN+rVV10 is usually too narrow, so it needn't be nearer the real one than the gap without."], "structure": {"cell": {"a": 10.166, "c": 25.057}, "sites": [["Cs", "3a", 0, 0, 0], ["Rb", "9e", 0.5, 0, 0], ["K", "3b", 0, 0, 0.5], ["K", "9d", 0.5, 0, 0.5], ["I", "6c", 0, 0, 0.2461], ["I", "18h", 0.1633, 0.8367, 0.5777]], "relaxed_in": "r²SCAN+rVV10", "starting_structure": "a calculated one from the Alexandria database"}, "values": {"sites": {"Cs": {"Vzz_1e21_V_per_m2": -1.34, "asymmetry": 0.0, "isotope": "133Cs", "quadrupole_coupling_size_MHz": 0.111, "highest_NQR_line_MHz": 0.024}, "Rb": {"Vzz_1e21_V_per_m2": -0.85, "asymmetry": 0.55, "isotope": "87Rb", "quadrupole_coupling_size_MHz": 2.75, "highest_NQR_line_MHz": 1.44}, "K1": {"Vzz_1e21_V_per_m2": 0.194, "asymmetry": 0.0, "isotope": "39K", "quadrupole_coupling_size_MHz": 0.283, "highest_NQR_line_MHz": 0.142}, "K2": {"Vzz_1e21_V_per_m2": 0.28, "asymmetry": 0.63, "isotope": "39K", "quadrupole_coupling_size_MHz": 0.402, "highest_NQR_line_MHz": 0.214}, "I1": {"Vzz_1e21_V_per_m2": 0.109, "asymmetry": 0.0, "Vzz_axis": "along c", "isotope": "127I", "quadrupole_coupling_size_MHz": 1.81, "highest_NQR_line_MHz": 0.543}, "I2": {"Vzz_1e21_V_per_m2": -2.36, "asymmetry": 0.05, "Vzz_axis": "along its bonds to Cs and K", "isotope": "127I", "quadrupole_coupling_size_MHz": 39.3, "highest_NQR_line_MHz": 11.8}}}, "ground_state": {"method": "r²SCAN+rVV10", "program": "dft", "energy_above_hull_meV_per_atom": 10, "magnetic_order": "none"}, "notes_on_the_results": {"notes": ["By Löwdin's projections, I1's p orbital along the axis of Vzz holds 1.92 electrons, and the two across it 1.92 each on average; I2's p orbital along the axis of Vzz holds 1.87 electrons, and the two across it 1.90 each on average. These counts move charge from anions to cations, so they compare only between sites with like neighbours, and to about 0.03 electron. In our tests an imbalance of under 0.2 electron followed the gradient poorly."]}, "run_times": {"this_property": ["r²SCAN+rVV10 single point with electric field gradients (16 atoms, 4×4×4 k-mesh): 18 s on 16 vCPUs (Intel Xeon).", "r²SCAN+rVV10 single point (16 atoms, 4×4×4 k-mesh): 31 s on 16 vCPUs (Intel Xeon).", "Together these used 13 vCPU-minutes."]}}